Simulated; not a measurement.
{"formula": "Na5CaTaP4", "space_group": "Cc", "property": "relaxed structure and formation energy", "method": {"name": "r²SCAN", "program": "dft", "known_error": "On compounds other than oxides and halides in our tests, it missed measured formation enthalpies by 0.06 eV per atom and volumes by 1.6% on average. Its competing phases and elements may have used any of our builds. Put on one zero, their energies agreed within 0.13 meV per atom in nine of ten, but about one magnetic run in fifty ended in another state."}, "notes": ["A learned potential took the relaxation's first steps, and DFT finished it. No distortion of lower symmetry was looked for, except any that an order of spins or orbitals brings, so the crystal may be unstable against one.", "The values with spin–orbit coupling rest on a further run, with no atom moved. All the others leave it out.", "The hull is built from a list of measured and predicted phases of these elements, in the same method. Most of those were relaxed by a learned potential and then loosely by DFT, which in a few left the potential's cell as it was.", "In our tests the cohesive energies of 22 transition metals missed by 0.4 eV per atom on average, and a compound carries its elements' errors in proportion.", "A label such as Na1 counts that element's sites, in the structure's order.", "Our list of phases has no other structure of this formula, so none was compared.", "The gap in r²SCAN is typically 20 to 30% too narrow, by our tests."], "values": {"formation_energy_eV_per_atom": -0.79, "energy_above_hull_meV_per_atom": 0, "cohesive_energy_eV_per_atom": 3.42, "band_gap_eV": 1.72, "gap_is_direct": false, "least_direct_gap_eV": 1.92, "density_g_per_cm3": 2.89, "volume_Å3_per_atom": 24.03, "magnetic_order": "none", "formation_energy_with_spin_orbit_eV_per_atom": -0.79, "band_gap_with_spin_orbit_eV": 1.72, "least_direct_gap_with_spin_orbit_eV": 1.92, "dimensions_of_bonding": 3, "is_polar": true, "nearest_neighbours_Å": {"Ta–P": 2.37, "Na–P": 2.84, "Ca–P": 2.9}, "neighbours": {"Na1": "5 P at 2.97 to 3.33 Å, 3 Na (1 at 3.29, 1 at 3.34 and 1 at 3.42 Å) and 1 Ta at 3.30 Å [1 more P at 3.64 Å]", "Na2": "4 P at 2.84 to 3.03 Å [NaP₄, with angles of 81 to 136°]", "Na3 and Na4": "4 P at 2.86 to 3.08 Å [NaP₄, with angles of 80 to 137°]", "Na5": "6 P at 2.93 to 3.43 Å, 2 Na at 3.27 and 3.31 Å and 1 Ta at 3.28 Å [NaP₆ octahedron, uneven bonds, angles 70 to 105°]", "Ca": "6 P (5 at 2.90 to 3.16 and 1 at 3.59 Å), 2 Ta at 3.25 and 3.51 Å and 8 Na at 3.44 to 3.81 Å [CaP₆ octahedron, uneven bonds, angles 69 to 102°]", "Ta": "4 P (1 at 2.37, 2 at 2.38 and 1 at 2.39 Å) [TaP₄ tetrahedron]", "P1": "1 Ta at 2.39 Å, 5 Na at 2.92 to 3.31 Å and 2 Ca at 2.97 and 3.16 Å", "P2": "1 Ta at 2.38 Å, 2 Ca at 2.90 and 3.59 Å and 6 Na at 2.93 to 3.43 Å", "P3 and P4": "1 Ta at 2.37 to 2.38 Å, 6 Na at 2.84 to 3.33 Å and 1 Ca at 2.94 to 3.07 Å"}, "lowest_mixture_of_other_formulas": [{"formula": "Na7TaP4", "space_group": "P2_1/c", "share_of_atoms": 0.727, "formation_energy_eV_per_atom": -0.63, "structure_is_from": "OQMD"}, {"formula": "CaP", "space_group": "P-62m", "share_of_atoms": 0.121, "formation_energy_eV_per_atom": -1.283, "structure_is_from": "the Materials Project"}, {"formula": "NaCaP", "space_group": "F-43m", "share_of_atoms": 0.091, "formation_energy_eV_per_atom": -0.996, "structure_is_by_analogy": true}, {"formula": "TaP", "space_group": "I4_1md", "share_of_atoms": 0.061, "formation_energy_eV_per_atom": -1.028, "structure_is_from": "the Materials Project"}], "energy_above_that_mixture_meV_per_atom": -24}, "structure": {"cell": {"a": 9.205, "b": 15.996, "c": 7.183, "beta": 91.61}, "sites": [["Na", "4a", 0, 0.0338, 0], ["Na", "4a", 0.0094, 0.359, 0.3321], ["Na", "4a", 0.2271, 0.4303, 0.8032], ["Na", "4a", 0.2873, 0.0707, 0.3471], ["Na", "4a", 0.3018, 0.2663, 0.497], ["Ca", "4a", 0.2063, 0.2359, 0.0047], ["Ta", "4a", 0.0067, 0.1661, 0.6107], ["P", "4a", 0.0007, 0.3073, 0.7211], ["P", "4a", 0.01, 0.1711, 0.2793], ["P", "4a", 0.2165, 0.0981, 0.7355], ["P", "4a", 0.2878, 0.401, 0.1976]], "relaxed_in": "r²SCAN", "before_relaxation": {"source": "a guess, made by putting other elements into another crystal's structure, and relaxing or resizing it with learned potentials", "space_group": "Cc", "cell": {"a": 9.254, "b": 16.052, "c": 7.204, "beta": 91.53}, "sites": [["Na", "4a", 0, 0.0345, 0], ["Na", "4a", 0.011, 0.3565, 0.3366], ["Na", "4a", 0.2315, 0.4302, 0.8096], ["Na", "4a", 0.285, 0.0719, 0.3519], ["Na", "4a", 0.3034, 0.2671, 0.4965], ["Ca", "4a", 0.2069, 0.236, 0.0039], ["Ta", "4a", 0.0083, 0.1664, 0.611], ["P", "4a", 0.0022, 0.3072, 0.7234], ["P", "4a", 0.012, 0.171, 0.28], ["P", "4a", 0.2169, 0.0983, 0.7382], ["P", "4a", 0.2896, 0.4002, 0.1998]]}}, "notes_on_the_results": {"notes": ["Through its 4 to 6 P, each Na shares faces with 0 to 2 Na, 0 to 2 Ca and 0 to 1 Ta, edges with 1 to 7 Na, 0 to 2 Ca and 1 to 2 Ta, and corners with 11 to 16 Na (Na–P–Na 87 to 150°), 0 to 4 Ca and 1 to 2 Ta. Through its 6 P, Ca shares faces with 4 Na and 1 Ta, edges with 5 Na and 1 Ta, and corners with 12 Na, 4 Ca (Ca–P–Ca 132 to 141°) and 1 Ta. Through its 4 P, Ta shares faces with 1 Na and 1 Ca, edges with 6 Na and 1 Ca, and corners with 8 Na and 1 Ca.", "The formation energy is relative to bcc Na, fcc Ca, bcc Ta and black P (measured enthalpies usually start from red P or else from white P, which lies higher).", "The relaxed crystal is itself among the listed phases, one built by analogy with a form of Na₅SrTaP₄.", "No moments survive from a start with parallel spins.", "The band gap is indirect, from a point near k = (0.51, 0.07, 0.36) to Γ. The least direct gap lies at Γ. Here k is in the reciprocal axes of the conventional cell."]}, "run_times": {"relaxation_and_ground_state": ["The learned potential PET-MAD, first guess at the structure, which DFT may not use (22 atoms): 12 s on 4 vCPUs (AMD EPYC).", "r²SCAN single point, 2 runs (22 atoms): 10 s (24 k-points, spin-polarised) and 21 s (80 k-points) on 16 vCPUs.", "r²SCAN single point (22 atoms, 12 k-points): 7 s on 4 vCPUs (AMD EPYC).", "r²SCAN relaxation (22 atoms, 24 k-points, 6 steps): 33 s on 16 vCPUs (Intel Xeon).", "r²SCAN single point with band energies, 4 runs (22 atoms, 24 k-points): from 10 s (bands at 15 k-points) to 22 s (bands at 67 k-points) on 16 vCPUs, summing to 64 s.", "r²SCAN+SOC single point with band energies (22 atoms, 12 k-points, bands at 11 k-points): 50 s on 16 vCPUs (Intel Xeon).", "Together these used 49 vCPU-minutes."]}}